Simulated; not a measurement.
{"formula": "RbNaHg2I6", "space_group": "R3", "property": "Bader charges", "method": {"name": "r²SCAN+rVV10, with Bader's analysis of the density", "program": "our DFT code", "known_error": "In our tests on over 100 crystals, our DFT code's and VASP's mean charges of an element differed by 0.01 e in the median, and by about 0.3 e at most, in perchlorates, where our DFT code's match a calculation with all the electrons."}, "notes": ["A Bader charge is not an oxidation state: in a salt it's usually smaller, and in an alloy it also counts how the atoms share the space.", "Our own script averages the atoms' charges, and gives any maximum of the density on a bond between two like atoms of a non-metal or metalloid to those atoms.", "The values leave out spin–orbit coupling.", "The remaining notes are on the crystal's structure and ground state.", "The gap of a halide in r²SCAN+rVV10 is typically 25 to 35% too narrow, by our tests.", "With spin–orbit coupling a gap in r²SCAN+rVV10 is usually too narrow, so it needn't be nearer the real one than the gap without."], "caution": "The crystal's structure or ground state is in some doubt; see the notes after the results.", "values": {"mean_charges_e": {"Rb": 0.83, "Na": 0.87, "Hg": 0.45, "I": -0.43}, "mean_basin_volumes_Å3": {"Rb": 29.8, "Na": 10.7, "Hg": 30.4, "I": 53.5}}, "structure": {"cell": {"a": 8.242, "c": 21.822}, "sites": [["Rb", "3a", 0, 0, 0], ["Na", "3a", 0, 0, 0.4921], ["Hg", "3a", 0, 0, 0.2272], ["Hg", "3a", 0, 0, 0.7309], ["I", "9b", 0.0528, 0.302, 0.388], ["I", "9b", -0.0269, 0.6563, 0.2163]], "relaxed_in": "r²SCAN+rVV10", "starting_structure": "a calculated one from the Alexandria database"}, "ground_state": {"method": "r²SCAN+rVV10", "program": "our DFT code", "energy_above_hull_meV_per_atom": 58, "magnetic_order": "none"}, "notes_on_the_results": {"notes": ["The remaining notes are on the crystal's structure and ground state.", "The crystal's relaxation moved far from the starting structure."]}, "run_times": {"this_property": ["Our DFT code, r²SCAN+rVV10 single point with Bader charges (10 atoms, 98 k-points): 62 s on 4 vCPUs (Intel Xeon)."]}}